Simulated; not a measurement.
{"formula": "HfMnRu2", "space_group": "Fm-3m", "property": "plasma frequency and Fermi velocity", "method": {"name": "r²SCAN", "program": "The DFT code and BoltzTraP2 26.3.1", "known_error": "In our tests on 28 metals, its plasma frequencies missed the measured ones by 13% in the median and were mostly too high, most of all in the magnets Fe and FeSn, at 1.7 and 2.6 times the measured."}, "notes": ["BoltzTraP2 interpolated the bands from 1248 irreducible k-points. The sums over the Fermi surface are at 300 K, without spin–orbit coupling, averaged over magnetic domains. The plasma frequency is Drude's, unscreened. All electrons are taken to have one mean free path λ, which isn't calculated. Correlations that make electrons heavier are left out.", "These are the figures of the magnetic order that is given, and can change much with that order.", "The remaining notes are on the crystal's structure and ground state.", "r²SCAN can give a metal moments that are too large, or that the real one lacks, and can choose the wrong order."], "caution": "The crystal's structure or ground state is in some doubt; see the notes after the results.", "structure": {"cell": {"a": 6.254}, "sites": [["Hf", "4a", 0, 0, 0], ["Mn", "4b", 0.5, 0.5, 0.5], ["Ru", "8c", 0.25, 0.25, 0.25]], "relaxed_in": "r²SCAN", "starting_structure": "a calculated one from the Alexandria database"}, "values": {"plasma_frequency_eV": 3.44, "rms_fermi_velocity_1e5_m_per_s": 3.37, "resistivity_times_mean_free_path_1e-16_ohm_m2": 15.0}, "ground_state": {"method": "r²SCAN", "program": "dft", "energy_above_hull_meV_per_atom": 51, "magnetic_order": "antiferromagnetic"}, "notes_on_the_results": {"notes": ["On their own k-mesh, these sums have 0.61 states per eV and atom at the Fermi level.", "The remaining notes are on the crystal's structure and ground state.", "In its magnetic order, a distortion strains the crystal by up to 0.4%, which is averaged out in the structure that is given."]}, "run_times": {"this_property": ["r²SCAN single point with band energies, 8 runs (8 atoms, 864 k-points, spin-polarised): from 15 s (bands at 512 k-points) to 61 s (bands at 320 k-points) on 16 vCPUs, summing to 3.5 min.", "BoltzTraP2, band interpolation and Boltzmann transport, 4 runs (8 atoms, 8 bands): from 6 s (88 irreducible k-points) to 14 s (1,248 irreducible k-points) on 4 vCPUs (AMD EPYC), summing to 34 s.", "Together these used 59 vCPU-minutes."]}}